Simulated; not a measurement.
{"formula": "YPt2GeSi", "space_group": "P4/nmm", "property": "optical response and colour of a metal", "method": {"name": "r²SCAN", "program": "dft", "known_error": "In our tests on 21 metals, its reflectance near 633 nm missed the measured one by 4 percentage points in the median, but by 19 to 28 in copper, TiN and AuAl₂, and in an earlier test by 38 in VN."}, "notes": ["The spectrum is that of independent particles, without local fields or spin–orbit coupling. The free electrons' damping isn't calculated, but taken as 0.1 eV. The transitions between bands are smeared by 0.1 eV, and their lifetimes, which would smooth peaks and dips, are left out.", "A reflectance is a flat surface's at normal incidence, and the colour is that of its mirror reflection in daylight. They and ε are means over polarisations. The film is free-standing and has that mean ε, and the sunlight is AM1.5G. The sphere is far smaller than the wavelength, and a value for a range is a mean over photon energy.", "The lowest plasmon is taken as the first energy at which ε₁ rises through zero with an ε₂ under 2, or under 5 if that zero is sharp. The strongest peak of energy loss can lie far higher. Over 8 eV ε₁ often grazes zero, so the plasmon can be many eV wide, and another zero could have counted. Its energy hasn't been tested against measurement."], "caution": "The crystal's structure or ground state is in some doubt; see the notes after the results.", "structure": {"origin_choice": 2, "cell": {"a": 4.221, "c": 9.98}, "sites": [["Y", "2c", 0.25, 0.25, 0.2564], ["Pt", "2a", 0.75, 0.25, 0], ["Pt", "2c", 0.25, 0.25, 0.6165], ["Ge", "2c", 0.25, 0.25, 0.8616], ["Si", "2b", 0.75, 0.25, 0.5]], "relaxed_in": "r²SCAN", "starting_structure": "a calculated one from the Open Quantum Materials Database"}, "values": {"unscreened_plasma_energy_of_free_electrons_eV": 4.91, "least_unscreened_plasma_energy_over_polarisations_eV": 4.05, "polarisation_of_plasmon_and_onset": "across c", "lowest_plasmon_eV": 18.11, "interband_onset_eV": null, "reflectance_percent": {"450 nm": 39, "550 nm": 41, "633 nm": 46, "650 nm": 48}, "permittivity_at_633_nm": {"ε1": -1.6, "ε2": 11}, "interband_ε2": {"0.5 eV": 41, "0.75 eV": 25, "1 eV": 23, "1.25 eV": 20, "1.5 eV": 15, "2 eV": 10, "3 eV": 11, "5 eV": 8.1}, "plasmonic_quality_−ε1/ε2_at_633_nm": 0.15, "colour_CIELAB": {"L*": 70, "a*": 2, "b*": 3, "C*": 4}, "sunlight_absorbed_by_an_opaque_piece_percent": 45, "daylight_through_a_10_nm_film_percent": 40, "width_of_hyperbolic_range_eV": 0.0, "absorption_of_a_small_sphere_in_water_um2_per_um3": {"400 to 700 nm": 19, "700 to 1350 nm": 8.1}, "mean_interband_ε2_from_800_to_2500_nm": 23}, "ground_state": {"method": "r²SCAN", "program": "dft", "energy_above_hull_meV_per_atom": 11, "magnetic_order": "none"}, "notes_on_the_results": {"notes": ["The free electrons' plasma energy is 4.91 eV (5.3 across c and 4.1 along c). The plasmon is given for light polarised across c, where the crystal conducts best. That polarisation's ε₁ first rises through zero at 1.91 eV, but with an ε₂ of 9.7 that is too damped to count as a plasmon. The lowest zero that is sharp, or has little loss, is the plasmon at 18.11 eV.", "For light polarised across c, the ε₂ of the transitions between bands is already over 1 at 0.3 eV, the lowest energy that is looked at, so no onset is given. A clear window, in which it stays under 1 just above the plasmon, is looked for only where the plasmon lies under 5 eV.", "At 633 nm, by axis, ε is 0.46 + 9.4i across c and −5.8 + 14i along c. Depending on the polarisation, it reflects 40% across c and 58% along c, a contrast of 18 points.", "The absorption of a small sphere of it in water has no strong, clear peak between 0.5 and 5 eV, but rises to 53 μm² per μm³ by 5 eV. The sphere's plasmon needs ε₁ near −3.5 and a small ε₂.", "From 5.16 eV to 6.19 eV, ε₁ is negative for one polarisation and positive for another, and that is the widest of several such stretches. But to count as hyperbolic it has to be larger in size than ε₂ in both, and no such range is 0.05 eV wide. Within that stretch it comes nearest at 5.48 eV, where ε is 1.2 + 6.7i across c and −1.3 + 7.8i along c.", "The remaining notes are on the crystal's structure and ground state.", "Another structure of this formula, one from OQMD in space group P4/nmm too but with its atoms arranged differently, lies 11 meV per atom below the crystal."]}, "run_times": {"this_property": ["r²SCAN single point with independent-particle optics (10 atoms, 300 k-points, 75-point k-mesh for the optics, 151 bands, k·p interpolation between the k-points): 38 s on 4 vCPUs (AMD EPYC)."]}}